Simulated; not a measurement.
{"step": "SiCl2OH* → SiCl2* + OH*", "face": "tetragonal MoSi₂(110)", "about": "Part of a network of reactions for the thermal atomic layer deposition of MoSi2 on itself. The slab was cut from the crystal at rev-vdW-DF2's lattice (a = 3.215, c = 7.867 Å), and is 6.8 Å thick, with its lowest 50% of atoms held and Mo and Si outermost. In rev-vdW-DF2 its surface energy is 8% above that of the lowest face that was tried, (112), at chemical potentials midway between those of the film's equilibria with its two neighbouring solids. In rev-vdW-DF2's tests of this slab with Cl, CO and an adatom, a finer k-mesh than the energies' moved an energy of adsorption by up to 0.005 eV (0.2%), a wider cell (where the site was the same) by 0.007 eV (0.3%), and more held layers by 0.04 eV (2.1%), where the percentages are of those energies' mean size. The film is taken to be this form of the crystal, though it may grow in another, or be amorphous.", "method": "Plane-wave PAW DFT in our DFT code. rev-vdW-DF2 made the structures and vibrations, from starts that learned potentials proposed, and r²SCAN+rVV10, optB88-vdW and RPBE are single points on those structures. optB88-vdW is close kin to rev-vdW-DF2, so their agreement shows little, and RPBE has no dispersion, so it binds large fragments too weakly. A star marks what is adsorbed. Each fragment is alone in its cell on a clean face, where a film that grows is crowded and rough. Energies are electronic, with no zero-point energy unless they say so. The slab is Mo28Si56, with its lowest 42 atoms held, in a cell of 1.25 nm² by 25 Å, with a dipole correction. Its k-mesh is 2×2 shifted for structures and 3×3 for energies, which are extrapolated from a Gaussian smearing of 0.2 eV. Each energy had a search for lower electronic states. rev-vdW-DF2's also tested for a magnet, and the other methods have spin only where it found one. Wavenumbers are with the slab held still, so by the reduced mass the stretch of a bond to one of its atoms is too low, by up to about half where that atom is much the lighter. Reactants and products are each at their lowest found, and apart, from runs that aren't among those timed here. Atoms count as bonded within 1.22 times the sum of their covalent radii plus 0.1 Å, and hollows of different stacking aren't told apart.", "search": "The learned potential PET-MAD began 18 scans and 40 guesses with the bonds half made, and refined the lowest, which it also tried at 24 other places. Another learned potential climbed from 32 copies of the lowest tops. DFT tried 2 of the lowest paths, and a lower one may exist. Moves between sites and conformers are taken to be faster than the step. One calculator jumped between all these structures, which is the likely cause of any warning on its trajectory's energy.", "known_errors": ["Against 15 barriers of small molecules on Ru, Rh, Ir and NiAl, derived from measurements (three are those of functionals that match molecular beams, one of them RPBE), the mean absolute error was 0.41 eV (46% of the mean size) in rev-vdW-DF2, 0.50 (55%) in r²SCAN+rVV10, 0.35 (39%) in optB88-vdW and 0.16 (18%) in RPBE. On average rev-vdW-DF2 put the 7 from the gas 0.56 eV (77%) too low, the 5 splittings on the surface 0.29 eV (31%) too low and the 3 recombinations 0.28 eV (22%) too high. In rev-vdW-DF2, 29 differences between them of over 0.2 eV (0.87 on average) were 58% off, and 86% had the right sign. So rev-vdW-DF2 missed our pass mark (0.2 eV and 25%, with differences under 50% off and 85% right in sign). RPBE met it. Trends between faces are barely tested. No measured case had a halogen, a precursor or a large ligand, or was on Mo or a silicide.", "A random 162 steps were searched again on PET-MAD alone, about three times as hard and from another seed. In rev-vdW-DF2 its top was over 0.1 eV lower (about 14% of a typical barrier) in 24, and that much higher in 11. Only 10 of the lower ones were converged saddles that lead to the products, and those were at most 0.5 eV lower.", "As a test of the program alone, VASP made r²SCAN+rVV10 single points on the same structures for 1099 steps of smaller fragments without spin. Its barriers differed from our DFT code's by a mean 0.004 eV (0.6% of their mean size), and by at most 0.03."], "outcome": "The top is a saddle that was converged on DFT's forces, with a negative curvature along its mode. DFT relaxations from its two sides gave the structures before and after it. Those could stop at 0.05 eV/Å, so either may be a shelf and no true minimum.", "top_above_the_reactants_eV": {"rev-vdW-DF2": 0.66, "r²SCAN+rVV10": 0.61, "optB88-vdW": 0.64, "RPBE": 0.49, "range": "0.17 eV, 28% of their mean size (0.05 eV without RPBE)"}, "reaction_energy_eV": {"rev-vdW-DF2": 0.41, "r²SCAN+rVV10": 0.23, "optB88-vdW": 0.43, "RPBE": 0.3, "range": "0.20 eV, 58% of their mean size (0.20 eV without RPBE)", "signs": "agree"}, "rates": {"about": "By transition-state theory, at kT/h over the highest in free energy of the top and the two sides, with no tunnelling, diffusion or count of equivalent paths. Where two fragments meet, a constant is per site, and is to be multiplied by both coverages. The adsorbate's atoms vibrate harmonically on a rigid slab, with imaginary modes and those under 50 cm⁻¹ raised to that, which understates the entropy of what is loosely bound.", "°C": [200, 300, 400], "forward": {"rev-vdW-DF2_zero_point_change_to_the_top_eV": 0.01, "rev-vdW-DF2_prefactor_over_the_top_at_300_°C_per_s": "2.6e+12", "log10_rate_constant_per_s": {"rev-vdW-DF2": [5.3, 6.6, 7.4], "r²SCAN+rVV10": [5.9, 7.0, 7.8], "optB88-vdW": [5.6, 6.7, 7.6], "RPBE": [7.1, 8.0, 8.6], "range": [1.8, 1.4, 1.2], "range_without_RPBE": [0.6, 0.4, 0.4]}}, "backward": {"rev-vdW-DF2_zero_point_change_to_the_top_eV": -0.01, "rev-vdW-DF2_prefactor_over_the_top_at_300_°C_per_s": "6.6e+12", "log10_rate_constant_per_s": {"rev-vdW-DF2": [10.3, 10.7, 11.1], "r²SCAN+rVV10": [8.9, 9.6, 10.1], "optB88-vdW": [10.7, 11.1, 11.4], "RPBE": [10.9, 11.3, 11.5], "range": [2.0, 1.7, 1.4], "range_without_RPBE": [1.8, 1.5, 1.3]}}}, "in_rev-vdW-DF2": {"apart": {"SiCl2OH*": "Si to 1 Mo and 1 Si; Cl to 1 Mo (×2)", "SiCl2*": "Cl to 1 Mo; Si to 2 Mo and 2 Si", "OH*": "O to 1 Mo and 1 Si"}, "along_the_path": {"before": {"eV_against_the_top_on_the_structures_mesh": -0.42, "parting_O1–Si3_Å": 1.79, "bonded": "O to 1 Si; Si to 1 Mo"}, "top": {"eV_against_the_top_on_the_structures_mesh": 0.0, "parting_O1–Si3_Å": 2.37, "bonded": "O to 1 Mo and 1 Si; Si to 1 Mo and 1 Si"}, "after": {"eV_against_the_top_on_the_structures_mesh": -0.06, "parting_O1–Si3_Å": 3.12, "bonded": "O to 1 Mo and 1 Si; Si to 1 Mo"}}, "at_the_top": {"bonds_to_the_slab_Å": {"O1–Si(s)": [1.85], "O1–Mo(s)": [2.46], "Si3–Mo(s)": [2.42], "Si3–Si(s)": [2.93]}, "own_bonds_Å": {"O1–H2": 0.98, "Si3–Cl4": 2.1, "Si3–Cl5": 2.09}, "bader_charge_e": -0.81, "bader_charges_e": {"O1": -1.34, "H2": 0.56, "Si3": 1.45, "Cl4": -0.74, "Cl5": -0.74}, "work_function_eV": {"clean": 4.45, "with_it": 4.73}, "d_band_centre_of_the_bonded_atoms_when_clean_eV": -0.11, "largest_move_of_a_slab_atom_Å": 0.15, "wavenumbers_cm-1": "126i 34 58 63 129 133 217 244 258 430 475 508 703 800 3496", "structure_Å": "O1 0.00 0.00 1.64; H2 0.75 0.32 2.19; Si3 -2.12 0.89 2.23; Cl4 -1.17 2.23 3.54; Cl5 -2.59 -0.69 3.51; Si(s) -0.15 0.95 0.07; Mo(s) 0.65 -1.66 -0.04; Mo(s) -2.71 1.28 -0.08"}}, "run_times": ["a search for a fragment's poses with the learned potential PET-MAD (89 atoms): 633 s on 16 vCPUs (AMD EPYC).", "a search for a step's saddles with the learned potential PET-MAD (89 atoms): 960 s on 16 vCPUs (Intel Xeon).", "rev-vdW-DF2 search for a saddle and its ends in our DFT code, with the learned potential PET-MAD choosing the steps (89 atoms): 561 s on 16 vCPUs (Intel Xeon).", "rev-vdW-DF2 relaxation of a slab in our DFT code (84 atoms): 23 s on 16 vCPUs (AMD EPYC).", "rev-vdW-DF2 single point on a slab in our DFT code, with a search for lower electronic states, 3 runs (84 to 89 atoms): 23 to 395 s each on 16 vCPUs (AMD EPYC, Intel Xeon).", "r²SCAN+rVV10 single point on a slab in our DFT code, with a search for lower electronic states, 2 runs (84 to 89 atoms): 89 to 176 s each on 16 vCPUs (AMD EPYC).", "optB88-vdW single point on a slab in our DFT code, with a search for lower electronic states, 2 runs (84 to 89 atoms): 34 to 157 s each on 16 vCPUs (AMD EPYC, Intel Xeon).", "RPBE single point on a slab in our DFT code, with a search for lower electronic states, 2 runs (84 to 89 atoms): 37 to 199 s each on 16 vCPUs (AMD EPYC, Intel Xeon).", "searches for saddles and their ends with a learned potential, and not DFT (89 atoms): 16 s on one shared H100.", "rev-vdW-DF2 force constants of an adsorbate by finite differences in our DFT code (89 atoms): 720 s on 16 vCPUs (Intel Xeon)."]}